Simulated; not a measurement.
{"formula": "BaV2TeO8", "space_group": "P2_1/c", "property": "point defect", "of": {"defect": "O vacancy", "site": ["O", "4e", 0.3737, 0.543, 0.9543]}, "method": {"name": "r²SCAN supercell at one k-point, searched from several starting structures in PBEsol, corrected for its size, and set against HSE06's band edges", "program": "VASP 6.6.1, with our DFT code for the band edges and the permittivity, and pydefect 0.10.1 for the correction", "known_error": "Seven anion vacancies' levels were 0.6 eV from measured ones on average; formation energies were 0.5 eV off for Schottky and Frenkel pairs, nearly all in halides, and a like calculation of neutral oxygen vacancies was 0.8 eV off."}, "notes": ["Only the nearest neighbours are listed, so longer bonds may be left out. In such a compound of V, HSE06's gap may be too wide as well as too narrow, and the levels' depths err with it. The edges' error also passes into the formation energies of charged states, and of those with a shallow or localised carrier.", "The remaining notes are on the crystal's structure and ground state.", "In our tests on thirteen oxides of pentavalent V, the gap in r²SCAN was from 13% narrower than the measured one to 30% wider, and more often wider."], "caution": "Some of these results are doubtful; see the notes after them.", "values": {"host_band_gap_eV": 3.88, "stable_charges": [2, 1], "further_charges_may_be_stable": true, "transition_levels": [{"charges": "+2/+1", "above_valence_band_eV": 2.38, "below_conduction_band_eV": 1.5}], "formation_energy_with_fermi_level_at_valence_band_top_eV": {"+2": -2.94, "+1": -0.57}, "formation_energy_with_fermi_level_in_mid_gap_eV": 0.94, "growth_for_these_energies": {"favours_the_defect": "most", "chemical_potentials_from_elements_at_0_K_eV": {"O": -1.47}, "in_equilibrium_with": ["solid BaV₂O₆ from the Materials Project", "solid Ba₂V₂O₇ from the Materials Project", "solid BaV₃O₈ from the Materials Project"]}, "opposite_growth": {"chemical_potentials_from_elements_at_0_K_eV": {"O": -1.1}, "in_equilibrium_with": ["O₂ gas at 1000 K and 1 bar"], "adds_to_formation_energy_eV": 0.37}, "unpaired_electrons": {"+2": 0, "+1": 1}, "capture_of_a_carrier": {"charge_before": 1, "captures": "hole", "zero_phonon_line_eV": 2.38, "relaxation_energy_eV": 0.77, "mean_phonon_energy_meV": 72, "huang_rhys_factor": 10.7, "classical_barrier_to_nonradiative_capture_eV": 0.83, "emission_peak_if_radiative_eV": 1.6, "emission_width_at_300_K_eV": 0.59}}, "structure": {"cell": {"a": 9.675, "b": 5.625, "c": 14.302, "beta": 111.8}, "sites": [["Ba", "4e", 0.2533, 0.1867, 0.161], ["V", "4e", 0.0185, 0.1508, 0.3649], ["V", "4e", 0.494, 0.1595, 0.4124], ["Te", "4e", 0.2161, 0.6666, 0.4079], ["O", "4e", 0.0674, 0.1277, 0.2662], ["O", "4e", 0.0749, 0.6202, 0.937], ["O", "4e", 0.1043, 0.0994, 0.941], ["O", "4e", 0.1638, 0.6712, 0.1733], ["O", "4e", 0.3457, 0.6126, 0.5439], ["O", "4e", 0.3626, 0.1372, 0.8595], ["O", "4e", 0.3737, 0.543, 0.9543], ["O", "4e", 0.487, -0.0103, 0.6807]], "relaxed_in": "r²SCAN", "starting_structure": "a measured one from the Crystallography Open Database"}, "ground_state": {"method": "r²SCAN", "program": "our DFT code", "energy_above_hull_meV_per_atom": 3, "magnetic_order": "none"}, "notes_on_the_results": {"notes": ["Charges from +2 to −2 were calculated, in a supercell of 96 atoms whose images lie 11.2 Å apart. There, at one mean-value k-point, away from Γ, VASP relaxed 14 defect structures with PBEsol, and then, with r²SCAN, the best at each charge that the defect held. A relaxation stops, often at its first step in the second functional, once it is predicted to gain under 4 meV more in the first or 8 meV in the second, and that gain is counted. One that runs out of steps may have up to 50 meV left. The size correction (after Kumagai and Oba) uses a static permittivity of 8 to 21 by axis. Of three sites it is on the one that is lowest at a charge of +2, by 0.01 and 1.99 eV in PBEsol. Its other charges were started only there, and on another site its levels may differ. Of the eight sites that O has, only three were calculated.", "Aligned by the mean electrostatic potential, HSE06's valence-band top lies 0.50 eV below r²SCAN's, and its conduction-band bottom 0.56 eV above r²SCAN's, whose gap is 2.82 eV with the supercell's settings. These values leave out spin–orbit coupling, which hardly changes the ground state's gap. Unless it is said below, a deep level stays put while those edges move, so its depth changes by that edge's shift.", "At a charge of +2, one O atom nearby moves 1.1 Å, to lie between two empty sites, and then has 2 V at 1.77 Å. At a charge of +1, with one unpaired electron and 79% of the atoms' spin on two V, one O atom nearby moves 1.1 Å, to lie between two empty sites, and then has 2 V at 1.76 Å. At a charge of −1, with one unpaired electron and 73% of the atoms' spin on one V, its 2 nearest V (at first 1.88 to 1.97 Å away) move about 0.05 Å inwards, and its nearest Te (at first 2.16 Å away) moves about 0.05 Å outwards. At a charge of −2, its 2 nearest V (at first 1.88 to 1.97 Å away) move by under 0.05 Å on average, and its nearest Te (at first 2.16 Å away) moves about 0.15 Å inwards.", "These energies put the crystal 3 meV per atom above its competing phases of other formulas, which is within the functional's error, so it is taken as level with them, which narrows the chemical potentials' range or fixes them.", "At a charge of +1 the defect can capture a hole from the valence-band top, which frees 2.38 eV. The atoms then move, by 3.3 amu^½ Å in mass-weighted distance, and give 0.77 eV to phonons, so the emission peaks at 1.60 eV. Of that relaxation, 0.35 eV is the correction for the cell's size, mostly for the ions' polarisation beyond it. The motion and its forces are only those within the cell. By the forces that set off that motion, the phonons' mean energy is 72 meV, and so the Huang–Rhys factor is 11. That makes the band 0.56 eV wide at half its height in the cold, and 0.59 eV at 300 K. The two states' parabolas cross 0.83 eV up, which is the classical barrier to capture without light. Any error in HSE06's gap passes into these energies. Stiff modes rule the phonons' mean energy, so the Huang–Rhys factor is a lower bound. The hole is taken from its band's edge, though by this method it first traps itself in this crystal, by 0.61 eV, which would lower the zero-phonon line by as much. In our tests in GaN, this method's emission peaks were 0.15 to 0.9 eV too low.", "At a charge of −1, but for the move of the conduction-band bottom to HSE06's, electrons are bound hardly more deeply than in the perfect crystal, if at all, and may lie on the host. So that charge isn't counted. Whether a charge more negative than +1 is stable isn't known, since that turns on an energy that this method can't give.", "These numbers aren't settled, and are only for information. With the Fermi level at the valence-band top, the formation energy came out at 2.26 eV at a charge of 0, 4.96 eV at −1 and 8.72 eV at −2. Counted from the valence-band top, the runs put the level (+1/−1) at 2.77 eV and the level (−1/−2) at 3.75 eV.", "O₂ is taken as no richer than at 1000 K and 1 bar, and all else is at 0 K. With the Fermi level less than 1.47 eV above the valence-band top its energy is below zero, so it would form until it had pushed the Fermi level back."]}, "run_times": {"this_property": ["Our DFT code, r²SCAN single point (48 atoms, 12 k-points): 24 s on 4 vCPUs (AMD EPYC).", "Our DFT code, HSE06 single point with band energies (48 atoms, 12 k-points, bands at 1 k-point): 4.2 min on 32 vCPUs (AMD EPYC).", "Our DFT code, r²SCAN single point with band energies (48 atoms, 30 k-points, bands at 4 k-points): 15 s on 16 vCPUs (AMD EPYC).", "Our DFT code, r²SCAN DFPT Γ-point phonons, permittivity and Born charges with their ground state (48 atoms, 24 k-points, further k-points of its own for the field's response): 4.9 min on 16 vCPUs (AMD EPYC).", "pydefect, finite-size charge corrections, 17 runs: 2 to 3 s each on 4 vCPUs, summing to 47 s.", "Its runs, timed or not, include those on the perfect crystal, and any on an element, but not those behind its hull of competing phases."]}}